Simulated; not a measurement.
{"formula": "Sr4SbTe2Br", "space_group": "I4/mmm", "property": "Bader charges", "method": {"name": "r²SCAN+rVV10, with Bader's analysis of the density", "program": "our DFT code", "known_error": "In our tests on over 100 crystals, our DFT code's and VASP's mean charges of an element differed by 0.01 e in the median, and by about 0.3 e at most, in perchlorates, where our DFT code's match a calculation with all the electrons."}, "notes": ["A Bader charge is not an oxidation state: in a salt it's usually smaller, and in an alloy it also counts how the atoms share the space.", "Our own script averages the atoms' charges, and gives any maximum of the density on a bond between two like atoms of a non-metal or metalloid to those atoms.", "The values leave out spin–orbit coupling.", "The remaining notes are on the crystal's structure and ground state.", "The gap in r²SCAN+rVV10 is typically 20 to 30% too narrow, by our tests.", "With spin–orbit coupling a gap in r²SCAN+rVV10 is usually too narrow, so it needn't be nearer the real one than the gap without."], "structure": {"cell": {"a": 6.599, "c": 13.363}, "sites": [["Sr", "4c", 0, 0.5, 0], ["Sr", "4e", 0, 0, 0.2402], ["Sb", "2a", 0, 0, 0], ["Te", "4d", 0, 0.5, 0.25], ["Br", "2b", 0, 0, 0.5]], "relaxed_in": "r²SCAN+rVV10", "starting_structure": "a calculated one from the Alexandria database"}, "values": {"mean_charges_e": {"Sr": 1.47, "Sb": -1.99, "Te": -1.5, "Br": -0.89}, "mean_basin_volumes_Å3": {"Sr": 21.0, "Sb": 57.4, "Te": 53.6, "Br": 42.3}}, "ground_state": {"method": "r²SCAN+rVV10", "program": "our DFT code", "energy_above_hull_meV_per_atom": 10, "magnetic_order": "none"}, "run_times": {"this_property": ["Our DFT code, r²SCAN+rVV10 single point with Bader charges (8 atoms, 147 k-points): 39 s on 4 vCPUs (Intel Xeon)."]}}